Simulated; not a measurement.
{"formula": "Mg2CoWO6", "space_group": "R3", "property": "relaxed structure and formation energy", "method": {"name": "r²SCAN+U (U = 2.3 eV on Co and 3 eV on W)", "program": "dft", "known_error": "On oxides and halides with a U in our tests, it missed measured formation enthalpies by 0.03 eV per atom and volumes by 1% on average. Its competing phases and elements may have used any of our builds. Put on one zero, their energies agreed within 0.13 meV per atom in nine of ten, but about one magnetic run in fifty ended in another state."}, "notes": ["A learned potential took the relaxation's first steps, and DFT finished it. No distortion of lower symmetry was looked for, except any that an order of spins or orbitals brings, so the crystal may be unstable against one.", "The values with spin–orbit coupling rest on a further run, with no atom moved and the spins started along c. All the others leave it out.", "The hull is built from a list of measured and predicted phases of these elements, in the same method. Most of those were relaxed by a learned potential and then loosely by DFT, which in a few left the potential's cell as it was.", "The energies of the metals with a U, and of O₂, F₂ and Cl₂, each have a shift that is fitted to measured formation enthalpies.", "A label such as Mg1 counts that element's sites, in the structure's order.", "The formation energy is relative to hcp Mg, Co's fitted energy, W's fitted energy and O₂'s fitted energy.", "Its gap is called direct or indirect in the zone of the magnetic cell, which is twice as large as the crystal's primitive cell and folds its bands.", "The formation energy isn't corrected for spin–orbit coupling.", "In our tests on oxides, the gap in r²SCAN with a U missed measured ones by 0.5 eV on average, and was about as often too wide as too narrow.", "r²SCAN+U can choose the wrong magnetic order, or give one to a crystal that really has none."], "caution": "Some of these results are doubtful; see the notes after them.", "structure": {"cell": {"a": 5.14, "c": 13.889}, "sites": [["Mg", "3a", 0, 0, 0], ["Mg", "3a", 0, 0, 0.5012], ["Co", "3a", 0, 0, 0.2165], ["W", "3a", 0, 0, 0.7052], ["O", "9b", 0.0286, 0.6963, 0.7701], ["O", "9b", 0.0439, 0.3744, 0.2775]], "relaxed_in": "r²SCAN+U (U = 2.3 eV on Co and 3 eV on W)", "before_relaxation": {"source": "a calculated one from the Alexandria database", "space_group": "R3", "cell": {"a": 5.204, "c": 14.083}, "sites": [["Mg", "3a", 0, 0, 0], ["Mg", "3a", 0, 0, 0.4986], ["Co", "3a", 0, 0, 0.2138], ["W", "3a", 0, 0, 0.7027], ["O", "9b", 0.0299, 0.6958, 0.7705], ["O", "9b", 0.043, 0.3713, 0.277]]}}, "values": {"formation_energy_eV_per_atom": -2.389, "energy_above_hull_meV_per_atom": 30, "band_gap_eV": 2.81, "gap_is_direct": false, "least_direct_gap_eV": 2.85, "density_g_per_cm3": 6.07, "volume_Å3_per_atom": 10.59, "magnetic_order": "antiferromagnetic", "kind_of_order_is_decided_in_this_method": true, "net_moment_μB_per_formula_unit": 0.0, "band_gap_with_spin_orbit_eV": 2.73, "dimensions_of_bonding": 3, "is_polar": true, "nearest_neighbours_Å": {"W–O": 1.87, "Mg–O": 2.0, "Co–O": 2.01}, "neighbours": {"Mg1": "6 O (3 at 2.00 and 3 at 2.19 Å) [MgO₆ octahedron, angles 79 to 106°]", "Mg2": "6 O (3 at 2.07 and 3 at 2.13 Å) [MgO₆ octahedron, angles 75 to 103°]", "Co": "6 O (3 at 2.01 and 3 at 2.28 Å) [CoO₆ octahedron, uneven bonds, angles 78 to 103°]", "W": "6 O (3 at 1.87 and 3 at 1.99 Å) [WO₆ octahedron, angles 81 to 99°]", "O1": "1 W at 1.87 Å, 2 Mg at 2.07 and 2.19 Å and 1 Co at 2.28 Å", "O2": "1 W at 1.99 Å, 2 Mg at 2.00 and 2.13 Å and 1 Co at 2.01 Å"}, "shortest_distances_of_other_pairs_Å": {"Mg–W": 2.83, "Mg–Co": 3.01, "Co–W": 3.67, "Mg–Mg": 3.75}, "lowest_mixture_of_other_formulas": [{"formula": "MgWO4", "space_group": "P2/c", "share_of_atoms": 0.6, "formation_energy_eV_per_atom": -2.603, "structure_is_from": "the Materials Project"}, {"formula": "Mg3Co2O5", "space_group": "C2/m", "share_of_atoms": 0.333, "formation_energy_eV_per_atom": -2.325, "structure_is_by_analogy": true}, {"formula": "CoO", "space_group": "P6_3mc", "share_of_atoms": 0.067, "formation_energy_eV_per_atom": -1.233, "structure_is_from": "the Materials Project"}], "energy_above_that_mixture_meV_per_atom": 30}, "notes_on_the_results": {"notes": ["Through its 6 O, Mg1 shares a face with 1 Co, edges with 3 W, and corners with 6 Mg (Mg–O–Mg 125 to 130°) and 3 Co. Through its 6 O, Mg2 shares a face with 1 W, edges with 3 Co, and corners with 6 Mg (Mg–O–Mg 125 to 130°) and 3 W. Through its 6 O, Co shares a face with 1 Mg, edges with 3 Mg, and corners with 3 Mg and 6 W. Through its 6 O, W shares a face with 1 Mg, edges with 3 Mg, and corners with 3 Mg and 6 Co.", "The CoO in the mixture lies 4 meV per atom below its usual form, which is in space group Fm-3m (COD 1533087).", "Another structure of this formula, one from the Materials Project in space group P2_1/c, lies 42 meV per atom above the crystal.", "Occupations of the d shells' natural orbitals, out of 1 for each spin, with U = 2.3 eV on Co and 3 eV on W: Co, majority 1.00 × 3, 0.99 × 2 and minority 0.99 × 2, 0.11 × 2, 0.04; W, majority 0.40 × 2, 0.34, 0.33 × 2 and minority 0.40 × 2, 0.33 × 3.", "The electrons with a U may settle in several states, and this is the lowest that a search found in this cell."]}, "run_times": {"relaxation_and_ground_state": ["The learned potential PET-OMat, first guess at the structure, which DFT may not use (10 atoms): 10 s on 4 vCPUs (Intel Xeon).", "r²SCAN+U single point, 10 runs: from 7 s (10 atoms, 4×4×4 k-mesh, light settings) to 34 s (20 atoms, 32 k-points, spin-polarised, light settings) on 4 vCPUs (AMD EPYC), summing to 2.8 min.", "r²SCAN+U single point, 3 runs (spin-polarised): from 16 s (10 atoms, 432 k-points) to 19 s (20 atoms, 256 k-points) on 16 vCPUs (AMD EPYC), summing to 51 s.", "r²SCAN+U search for the lowest filling of the orbitals, 2 runs (spin-polarised, light settings): 10 s (20 atoms, 16 k-points) and 84 s (10 atoms, 3×3×3 k-mesh) on 4 vCPUs (AMD EPYC).", "r²SCAN+U relaxation (10 atoms, 98 k-points, spin-polarised, 8 steps): 17 s on 16 vCPUs (AMD EPYC).", "r²SCAN+U single point with band energies, 2 runs (20 atoms, 256 k-points, spin-polarised): 21 s (bands at 14 k-points) and 27 s (bands at 46 k-points) on 16 vCPUs (AMD EPYC).", "r²SCAN+U single point with band energies (20 atoms, 32 k-points, bands at 10 k-points, spin-polarised): 20 s on 4 vCPUs (AMD EPYC).", "r²SCAN+U+SOC single point with band energies (20 atoms, 32 k-points, bands at 10 k-points): 59 s on 16 vCPUs (AMD EPYC).", "Together these used 66 vCPU-minutes."]}}